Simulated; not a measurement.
{"formula": "Zr2ON2", "space_group": "Cc", "property": "spin–orbit splittings at the band edges", "method": {"name": "r²SCAN with spin–orbit coupling", "program": "dft", "known_error": "In our tests on 11 semiconductors with no atom heavier than tellurium, r²SCAN's split-off energies were typically 5% under the measured ones (in Carrier and Wei, arXiv:cond-mat/0403409), while its gaps are usually too narrow, and its spin splittings have had only one test against measurement (Sakano et al., arXiv:1205.3005)."}, "notes": ["The bands, and so the gap, were made self-consistent with spin–orbit coupling, with no atom moved.", "Coordinates of k are in the reciprocal axes of the conventional cell.", "The remaining notes are on the crystal's structure and ground state.", "The gap in r²SCAN is typically 20 to 30% too narrow, by our tests."], "structure": {"cell": {"a": 9.452, "b": 5.573, "c": 5.867, "beta": 123.4}, "sites": [["Zr", "4a", 0, 0.2325, 0], ["Zr", "4a", 0.2101, 0.2613, 0.6497], ["O", "4a", 0.4452, 0.0958, 0.8382], ["N", "4a", 0.0924, 0.047, 0.8098], ["N", "4a", 0.2431, 0.3999, 0.3275]], "relaxed_in": "r²SCAN", "starting_structure": "a calculated one from the Materials Project"}, "values": {"r²SCAN_gap_without_the_coupling_eV": 2.42, "r²SCAN_gap_with_the_coupling_eV": 2.41, "valence_top_at": "near k = (0.69, 0.26, −0.21)", "conduction_bottom_at": "near k = (0.79, 0.33, −0.21)", "valence_spin_splitting_meV": 7, "conduction_spin_splitting_meV": 14}, "ground_state": {"method": "r²SCAN", "program": "dft", "energy_above_hull_meV_per_atom": 84, "magnetic_order": "none"}, "notes_on_the_results": {"notes": ["Without the coupling, neither edge is a threefold level that lies clear of the other bands, so no split-off energy is given.", "Spins at the valence edge: the band's two branches lie 7.3 meV apart. The edge is a valley away from the k-points at which time reversal makes them meet, so it has no linear coefficient.", "Spins at the conduction edge: the band's two branches lie 14 meV apart. The edge is a valley away from the k-points at which time reversal makes them meet, so it has no linear coefficient. Of such points the band comes nearest to the edge at the zone-boundary point k = (0.5, 0.5, 0), 42 meV higher, near which its branches part by 2αk, with α of 0.08 eV Å roughly along [0 0 1] and next to nothing across it.", "The remaining notes are on the crystal's structure and ground state.", "The crystal lies 84 meV per atom above another structure of this formula, one from the Materials Project in space group P1."]}, "run_times": {"this_property": ["r²SCAN+SOC single point with band energies (10 atoms, 72 k-points, with a search for the band edges over many further k-points): 27 s on 16 vCPUs (Intel Xeon)."]}}